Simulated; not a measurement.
{"formula": "Mn4As3P", "space_group": "Pmm2", "property": "orbital make-up of the electronic states", "method": {"name": "r²SCAN, with Löwdin's projections of the states", "program": "our DFT code", "known_error": "In our tests on 61 crystals, our DFT code and VASP agreed within 0.05 eV on a centre and 1 point on a share nine times in ten, but another choice of orbitals often changes a share by 10 to 60% of itself, and typically moves a centre by 0.1 eV, or by 0.3 for an early metal's d and 0.7 for a metal's p."}, "notes": ["Our DFT code projects the states on free atoms' orbitals, made orthogonal by Löwdin's method, and our own script averages over energy, so counts and shares are approximate.", "A shell's centre is the mean energy of the middle 80% of its filled states, over all its element's atoms, and its marks are the means around their 10% and 90% points. Its count includes its share of the bonds, so a formally empty shell has one too.", "Energies are from the Fermi level, and states are counted down to −12 eV, or −17 for As 4s, As 4p and P 3p. A shell may have gaps between its marks, so its centre is a mean and needn't be a level. Weight in a distant band can pull a mark far out, and the centre too.", "Densities of states are of both spins, and are converged to about 5%, except beside narrow peaks and in dips. Those at the Fermi level are averaged over about 0.1 eV, so beside a steep edge they take in its tail.", "The rest of the states lies in shells that aren't named, such as most elements' outer s, or in no orbital, as between the atoms. Most metals' empty p shells aren't projected on, so their neighbours' counts and shares take in part of that weight.", "The remaining notes are on the crystal's structure and ground state.", "r²SCAN can give a metal moments that are too large, or that the real one lacks, and can choose the wrong order.", "r²SCAN's large moments on Mn made several metals' volumes over 5% too large in our tests."], "structure": {"cell": {"a": 3.691, "b": 5.653, "c": 6.412}, "sites": [["Mn", "2g", 0, 0.2553, 0], ["Mn", "2h", 0.5, 0.2536, 0.4842], ["As", "1a", 0, 0, 0.3262], ["As", "1b", 0, 0.5, 0.6597], ["As", "1c", 0.5, 0, 0.8246], ["P", "1d", 0.5, 0.5, 0.1592]], "relaxed_in": "r²SCAN", "starting_structure": "a calculated one from the Open Quantum Materials Database"}, "values": {"filled_shells": {"Mn 3d": {"electrons_per_atom": 5.5, "centre_eV": -3.42, "lower_mark_eV": -5.1, "upper_mark_eV": -1.5}, "As 4s": {"electrons_per_atom": 1.8, "centre_eV": -11.56, "lower_mark_eV": -12.7, "upper_mark_eV": -7.1}, "As 4p": {"electrons_per_atom": 3.9, "centre_eV": -3.73, "lower_mark_eV": -6.0, "upper_mark_eV": -1.3}, "P 3p": {"electrons_per_atom": 4.0, "centre_eV": -3.84, "lower_mark_eV": -6.0, "upper_mark_eV": -1.3}}, "states_at_the_fermi_level_per_eV_per_atom": 0.41, "mean_states_per_eV_per_atom_in_ranges_from_the_fermi_level": {"−1.5 to 0 eV": 0.34, "−0.3 to 0 eV": 0.43, "0 to 0.3 eV": 0.42, "0 to 1.5 eV": 0.71}, "shares_at_the_fermi_level_percent": {"Mn 3d": 54, "As 4p": 26, "P 3p": 10, "As 4s": 2, "the rest": 8}, "states_at_the_fermi_level_per_eV_per_atom_of_its_element": {"Mn 3d": 0.45, "As 4s": 0.026, "As 4p": 0.29, "P 3p": 0.32}}, "ground_state": {"method": "r²SCAN", "program": "our DFT code", "energy_above_hull_meV_per_atom": 17, "magnetic_order": "ferromagnetic"}, "notes_on_the_results": {"notes": ["Within 1.5 eV of the Fermi level the density of states, per eV and atom and averaged over about 0.1 eV, is highest (1.33) at the upper end of that range. Within 1.5 eV of the Fermi level it is lowest (0.27) at −0.90 eV.", "The remaining notes are on the crystal's structure and ground state.", "The crystal's relaxation began in space group Pm with 8 atoms in the primitive cell, and ended within 0.03 Å of the higher symmetry of space group Pmm2."]}, "run_times": {"this_property": ["Our DFT code, r²SCAN single point with density of states (8 atoms, 420 k-points, 2,160-point k-mesh for the density of states, spin-polarised): 87 s on 16 vCPUs (AMD EPYC)."]}}